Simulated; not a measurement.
{"formula": "Nb2VSe6", "space_group": "P-1", "property": "relaxed structure and formation energy", "method": {"name": "r²SCAN+rVV10", "program": "dft", "known_error": "On layered crystals in our tests, it missed measured formation enthalpies by 0.08 eV per atom and volumes by 1.9% on average. Its competing phases and elements may have used any of our builds. Put on one zero, their energies agreed within 0.13 meV per atom in nine of ten, but about one magnetic run in fifty ended in another state."}, "notes": ["A learned potential took the relaxation's first steps, and DFT finished it. No distortion of lower symmetry was looked for, except any that an order of spins or orbitals brings, so the crystal may be unstable against one.", "The hull is built from a list of measured and predicted phases of these elements, in the same method. Most of those were relaxed by a learned potential and then loosely by DFT, which in a few left the potential's cell as it was.", "In our tests the cohesive energies of 22 transition metals missed by 0.4 eV per atom on average, and a compound carries its elements' errors in proportion.", "A label such as Se1 counts that element's sites, in the structure's order.", "The formation energy is relative to bcc Nb, bcc V and trigonal Se.", "Without a U, r²SCAN+rVV10 can turn an insulating sulfide or selenide with moments into a metal, as r²SCAN did GaV₄S₈ in our tests, though most such metals had no gap in HSE06 either.", "r²SCAN+rVV10 can give a metal moments that are too large, or that the real one lacks, and can choose the wrong order."], "caution": "Some of these results are doubtful; see the notes after them.", "values": {"formation_energy_eV_per_atom": -0.934, "energy_above_hull_meV_per_atom": 32, "cohesive_energy_eV_per_atom": 4.79, "band_gap_eV": 0.0, "states_at_fermi_level_per_eV_per_atom": 0.24, "unenhanced_sommerfeld_coefficient_mJ_per_K2_per_mol_of_atoms": 0.58, "density_g_per_cm3": 5.75, "volume_Å3_per_atom": 22.79, "magnetic_order": "antiferromagnetic", "kind_of_order_is_decided_in_this_method": true, "net_moment_μB_per_formula_unit": 0.0, "dimensions_of_bonding": 2, "is_polar": false, "nearest_neighbours_Å": {"Nb–Se": 2.45, "V–Se": 2.56}, "neighbours": {"Nb": "6 Se at 2.45 to 2.77 Å and 2 V at 3.26 and 3.38 Å [NbSe₆ octahedron, uneven bonds, angles 81 to 102°]", "V": "6 Se (2 at 2.56, 2 at 2.58 and 2 at 2.59 Å) and 4 Nb (2 at 3.26 and 2 at 3.38 Å) [VSe₆ octahedron, angles 83 to 97°]", "Se1": "2 Nb at 2.51 and 2.65 Å and 1 V at 2.56 Å", "Se2": "3 Nb (1 at 2.52, 1 at 2.69 and 1 at 2.77 Å)", "Se3": "1 Nb at 2.45 Å and 2 V at 2.58 and 2.59 Å"}, "shortest_distances_of_other_pairs_Å": {"Nb–Nb": 3.51, "V–V": 3.51}, "lowest_mixture_of_other_formulas": [{"formula": "NbSe2", "space_group": "P6_3/mmc", "share_of_atoms": 0.533, "formation_energy_eV_per_atom": -1.009, "structure_is_from": "the Materials Project"}, {"formula": "V5Se8", "space_group": "C2/m", "share_of_atoms": 0.289, "formation_energy_eV_per_atom": -0.987, "structure_is_from": "the Materials Project"}, {"formula": "NbSe3", "space_group": "P2_1/m", "share_of_atoms": 0.178, "formation_energy_eV_per_atom": -0.801, "structure_is_from": "the Materials Project"}], "energy_above_that_mixture_meV_per_atom": 32}, "structure": {"cell": {"a": 3.514, "b": 7.555, "c": 8.337, "alpha": 71.64, "beta": 78.08, "gamma": 89.8}, "sites": [["Nb", "2i", 0.3848, 0.685, 0.3005], ["V", "1a", 0, 0, 0], ["Se", "2i", 0.1598, 0.0766, 0.6713], ["Se", "2i", 0.1678, 0.5801, 0.6579], ["Se", "2i", 0.4892, 0.2459, 0.014]], "relaxed_in": "r²SCAN+rVV10", "before_relaxation": {"source": "a calculated one from the Alexandria database", "space_group": "C2/m", "cell": {"a": 17.258, "b": 3.454, "c": 8.042, "beta": 114.88}, "sites": [["Nb", "4i", 0.3397, 0, 0.6759], ["V", "2a", 0, 0, 0], ["Se", "4i", 0.1592, 0, 0.0809], ["Se", "4i", 0.1711, 0, 0.5771], ["Se", "4i", 0.4994, 0, 0.2312]]}}, "notes_on_the_results": {"notes": ["The states at the Fermi level are averaged over about 0.1 eV. Its bands overlap so little that this average may be what gives it most of them, so they and the Sommerfeld coefficient are only rough.", "The crystal's relaxation began in space group C2/m with 9 atoms in the primitive cell, and didn't keep that symmetry.", "Through its 6 Se, Nb shares edges with 4 Nb and 2 V. Through its 6 Se, V shares edges with 4 Nb and 2 V.", "The strongest bonds, judged by their lengths, form layers, and the shortest contact between those is Se–Se at 3.76 Å.", "No other structure of this formula was found to lie lower.", "Against the structure on which the magnetic orders were first compared, the lowest one's relaxation strains the crystal by up to 1.8% and shifts atoms by up to 0.18 Å.", "It has no gap, as the valence and conduction bands overlap, by at least 0.10 eV."]}, "run_times": {"relaxation_and_ground_state": ["The learned potential PET-OMat, first guess at the structure, which DFT may not use (9 atoms): 10 s on 4 vCPUs (AMD EPYC).", "r²SCAN+rVV10 single point (9 atoms, 60 k-points, spin-polarised): 16 s on 4 vCPUs (AMD EPYC).", "r²SCAN+rVV10 single point, 22 runs (light settings): from 6 s (9 atoms, 225 k-points) to 77 s (36 atoms, 60 k-points, spin-polarised) on 16 vCPUs (AMD EPYC), summing to 8.2 min.", "r²SCAN+rVV10 relaxation, 14 runs (spin-polarised): from 26 s (9 atoms, 192 k-points, 6 steps) to 5.2 min (36 atoms, 160 k-points, 6 steps) on 16 vCPUs (AMD EPYC), summing to 28 min.", "r²SCAN+rVV10 single point with band energies, 2 runs (18 atoms, 320 k-points, spin-polarised): 78 s (bands at 22 k-points) and 1.7 min (bands at 314 k-points) on 16 vCPUs (AMD EPYC).", "Together these used 11 vCPU-hours."]}}